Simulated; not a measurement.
{"material": "amorphous CaMgO₂ on monolayer MoS₂", "family": "amorphous insulators on monolayer channels", "design": {"channel": "MoS2", "host": "Ca", "guest": "Mg", "share": 0.5, "nitrogen": 0}, "what": "one periodic stack of amorphous CaMgO₂ and monolayer MoS₂, with two interfaces", "formula": "Ca33Mg33Mo12H8O70S24", "method": "A stack is periodic, with one perfect trigonal prismatic sheet of 12 formula units between the two faces of a film of the insulator. The film was melted and quenched alone by the learned potential PET-MAD, with every mass set to 25 u, and four hydrogens on each face, which extra anions balance (two H₂O in an oxide). Restraints kept it within 21 Å, the anions apart, and each hydrogen on an anion near its face. That potential, with D3's dispersion, laid the sheet on the film and set the stack's height. Then r²SCAN+rVV10 relaxed its atoms for up to about eight steps at Γ, and r²SCAN at one other k-point lined up the sheet and the film's middle by the potentials at their atoms. The insulator's edges are medians over 6 cells of the glass alone, which PET-MAD quenched and r²SCAN relaxed. They are from PBE0 with 1/ε∞ of exact exchange, in one snapshot of PET-MAD's zero-point and 300 K vibrations. The sheet is cut from the 2H crystal, as r²SCAN+rVV10 relaxes that. Its edges are the free sheet's in HSE06, each moved as spin–orbit coupling moves r²SCAN's. The code is our DFT code, but for the crystal, the spin–orbit shifts and the glass's ε∞, which are VASP's.", "check_against_measurements": {"summary": "This method failed its check, against 20 barriers for holes by photoemission on MoS₂ and WS₂ of one or more layers. A change of insulator was 1.31 eV off (root mean square), where 0.5 was allowed and predicting no change gives 1.28. The values were 1.0 eV off, and the worst, one each of TiO₂ and ZnO, 2.5 eV. Three changes of channel on silica were 0.95 eV off, against 0.57. Six conduction edges by internal photoemission were from 0.4 eV too low to 1.4 eV too high. These figures are from before hydrogen was tethered to the anions in the melt. The channel's gap, which the barrier for electrons subtracts, is unchecked, as are the density, the permittivity and the bonds.", "properties": {}}, "caveats": ["The barriers rest on the dipoles of the film's faces, which the potential and the assumed amount of hydrogen set, and the standard errors leave that out. The potential feels no long-range field, and nothing keeps a film unpolarised. So a stack's barriers are for the film's middle, between faces whose own can differ by 2 eV. An insulator that is grown on a sheet may meet it quite differently, and its screening of the sheet's gap isn't included.", "A stack has a gap if r²SCAN gives it over 0.3 eV at its one k-point. The others are averaged in, and the mean is unsound if they are the majority.", "By our own rule, a cell is partly crystallised if its cations' strongest Bragg peak is over half a perfect crystal's. Glassy ones have 0.15 to 0.4 of it, and some lie between.", "The hybrid's gaps of these glasses can miss those of real films by about 2 eV either way. Silica's is 9.9 eV against a measured 8.9 (Afanas'ev and Stesmans, 2000).", "The quick quench leaves defects in some films, such as molecules of water, or silicon with under four anions."], "this_stack": {"electron_barrier_ev": 3.369, "hole_barrier_ev": -0.18, "r2scan_gap_at_one_k_point_ev": 0.124}, "mean_of_all_stacks": {"electron_barrier_ev": 3.368, "hole_barrier_ev": -0.182, "percent_with_a_gap": 50.0}, "partly_crystallised": false, "strongest_bragg_peak_of_the_cations": 0.289, "closest_pair_across_without_hydrogen": {"atoms": "S–Mg", "angstrom": 2.9}, "hydrogens_on_no_anion": 0, "oxygens_with_two_or_more_hydrogens": 0, "quench_ps": 15.3, "structure_from_learned_potential": {"lattice_angstrom": [[11.0, 0.0, 0.0], [-5.5, 9.526, 0.0], [0.0, 0.0, 26.218]], "sites_fractional": [["Mo", 0.1764, 0.6608, 0.0528], ["S", 0.8451, 0.3288, 0.9947], ["S", 0.8461, 0.3308, 0.1133], ["Mo", 0.3443, 0.9965, 0.0542], ["S", 0.0112, 0.6634, 0.9936], ["S", 0.0126, 0.6632, 0.1128], ["Mo", 0.1778, 0.1627, 0.055], ["S", 0.8455, 0.831, 0.9951], ["S", 0.845, 0.829, 0.1138], ["Mo", 0.3454, 0.4975, 0.054], ["S", 0.0101, 0.1624, 0.9964], ["S", 0.0118, 0.1639, 0.1143], ["Mo", 0.5142, 0.829, 0.0535], ["S", 0.1778, 0.4943, 0.9942], ["S", 0.1787, 0.4975, 0.1131], ["Mo", 0.5119, 0.33, 0.055], ["S", 0.1781, 0.9962, 0.9954], ["S", 0.1776, 0.9955, 0.1138], ["Mo", 0.6789, 0.6643, 0.0541], ["S", 0.3455, 0.3298, 0.9957], ["S", 0.3455, 0.3316, 0.1139], ["Mo", 0.8448, 0.9956, 0.0551], ["S", 0.5123, 0.6624, 0.9943], ["S", 0.5117, 0.6628, 0.1133], ["Mo", 0.6791, 0.163, 0.0545], ["S", 0.3462, 0.831, 0.9948], ["S", 0.3454, 0.827, 0.1107], ["Mo", 0.8471, 0.4967, 0.0535], ["S", 0.5117, 0.1639, 0.9954], ["S", 0.5106, 0.1615, 0.114], ["Mo", 0.0108, 0.8289, 0.0541], ["S", 0.6783, 0.4965, 0.9956], ["S", 0.6812, 0.4978, 0.1121], ["Mo", 0.0117, 0.3299, 0.0545], ["S", 0.6803, 0.997, 0.995], ["S", 0.6776, 0.9956, 0.1139], ["Mg", 0.1824, 0.7392, 0.5321], ["Ca", 0.3845, 0.5181, 0.349], ["Mg", 0.1667, 0.2447, 0.6189], ["Mg", 0.5654, 0.3556, 0.3761], ["Ca", 0.2485, 0.4601, 0.5348], ["Mg", 0.6833, 0.9045, 0.2723], ["Ca", 0.6191, 0.8305, 0.3914], ["Mg", 0.5813, 0.3191, 0.2712], ["O", 0.2167, 0.4551, 0.6313], ["O", 0.8404, 0.609, 0.4826], ["O", 0.9911, 0.114, 0.6511], ["Mg", 0.8657, 0.1516, 0.6899], ["O", 0.8065, 0.7664, 0.6095], ["O", 0.7084, 0.0703, 0.5616], ["O", 0.9526, 0.178, 0.4399], ["O", 0.5208, 0.1243, 0.6366], ["O", 0.6135, 0.6228, 0.3934], ["O", 0.6489, 0.3933, 0.8776], ["O", 0.9759, 0.9678, 0.8103], ["O", 0.4609, 0.0985, 0.8529], ["Mg", 0.4104, 0.2887, 0.5219], ["Ca", 0.5558, 0.9571, 0.4978], ["Ca", 0.6914, 0.7653, 0.6836], ["Ca", 0.4804, 0.3785, 0.746], ["O", 0.9927, 0.6345, 0.6459], ["Ca", 0.4692, 0.4578, 0.6262], ["Mg", 0.2031, 0.9516, 0.2667], ["O", 0.5955, 0.0232, 0.4157], ["O", 0.509, 0.1751, 0.5162], ["Mg", 0.3427, 0.082, 0.7932], ["Ca", 0.0814, 0.7457, 0.3737], ["O", 0.4372, 0.5703, 0.7192], ["Mg", 0.6299, 0.2001, 0.5759], ["Ca", 0.3526, 0.7392, 0.2822], ["O", 0.8888, 0.9254, 0.5108], ["O", 0.2486, 0.8614, 0.3212], ["O", 0.684, 0.6454, 0.7927], ["O", 0.923, 0.8068, 0.7117], ["O", 0.3043, 0.8791, 0.2186], ["O", 0.5533, 0.8782, 0.8038], ["O", 0.3721, 0.1646, 0.3824], ["Ca", 0.0763, 0.0569, 0.7174], ["O", 0.4012, 0.1367, 0.2684], ["O", 0.5184, 0.3761, 0.449], ["Mg", 0.4264, 0.9097, 0.8449], ["O", 0.0871, 0.5323, 0.5242], ["O", 0.6271, 0.4918, 0.2304], ["O", 0.4529, 0.1438, 0.732], ["O", 0.4879, 0.4951, 0.5371], ["O", 0.9394, 0.6231, 0.7948], ["Ca", 0.4897, 0.9502, 0.7335], ["Ca", 0.464, 0.0351, 0.345], ["O", 0.3476, 0.7915, 0.6795], ["Mg", 0.7572, 0.1777, 0.2868], ["O", 0.8073, 0.8895, 0.3252], ["Ca", 0.0792, 0.2759, 0.283], ["O", 0.6951, 0.3604, 0.7734], ["Ca", 0.1109, 0.2544, 0.8276], ["Mg", 0.0396, 0.1133, 0.4921], ["Ca", 0.2934, 0.6678, 0.4353], ["O", 0.5602, 0.7057, 0.2685], ["Ca", 0.9153, 0.3634, 0.7737], ["O", 0.6683, 0.2801, 0.334], ["Mg", 0.4887, 0.0535, 0.2282], ["O", 0.1475, 0.1412, 0.8926], ["O", 0.1238, 0.0805, 0.2909], ["O", 0.1856, 0.971, 0.6583], ["Ca", 0.8683, 0.0056, 0.5843], ["O", 0.8601, 0.087, 0.251], ["O", 0.2317, 0.148, 0.4825], ["O", 0.5235, 0.743, 0.476], ["O", 0.1943, 0.2828, 0.3625], ["Mg", 0.8013, 0.6699, 0.4151], ["Mg", 0.6384, 0.2614, 0.6947], ["Mg", 0.3107, 0.2099, 0.3174], ["O", 0.9887, 0.1986, 0.7515], ["Mg", 0.6543, 0.2355, 0.8368], ["O", 0.0601, 0.2379, 0.5514], ["O", 0.5703, 0.9889, 0.2812], ["O", 0.8476, 0.3225, 0.6864], ["O", 0.9102, 0.268, 0.3425], ["O", 0.53, 0.7121, 0.6181], ["Mg", 0.5011, 0.5503, 0.4591], ["Mg", 0.9419, 0.9677, 0.2637], ["Ca", 0.1436, 0.6581, 0.8281], ["O", 0.068, 0.8177, 0.5578], ["Mg", 0.0841, 0.3523, 0.4007], ["Mg", 0.992, 0.8292, 0.4885], ["O", 0.1802, 0.7929, 0.4594], ["O", 0.3181, 0.2512, 0.8092], ["O", 0.4886, 0.4058, 0.3134], ["O", 0.3341, 0.7263, 0.8778], ["Mg", 0.8917, 0.7751, 0.7841], ["Mg", 0.742, 0.517, 0.8189], ["O", 0.8106, 0.2041, 0.8324], ["O", 0.6195, 0.4283, 0.6736], ["Ca", 0.2848, 0.0111, 0.5757], ["Mg", 0.3643, 0.152, 0.6659], ["Mg", 0.7849, 0.1766, 0.4057], ["Ca", 0.1639, 0.7923, 0.7071], ["Ca", 0.3393, 0.0371, 0.4523], ["Mg", 0.976, 0.5406, 0.4631], ["O", 0.2743, 0.8727, 0.7891], ["O", 0.4023, 0.7241, 0.3636], ["Ca", 0.9998, 0.0366, 0.3726], ["Ca", 0.9963, 0.4453, 0.6175], ["O", 0.6773, 0.2382, 0.2271], ["Ca", 0.3861, 0.2344, 0.8887], ["O", 0.9767, 0.855, 0.4145], ["O", 0.8106, 0.3457, 0.4429], ["Ca", 0.8302, 0.555, 0.707], ["O", 0.3329, 0.2356, 0.5927], ["Ca", 0.8911, 0.2681, 0.5136], ["Mg", 0.3042, 0.2775, 0.4235], ["Mg", 0.9984, 0.8247, 0.6337], ["O", 0.8445, 0.5819, 0.3588], ["O", 0.3716, 0.8702, 0.5514], ["O", 0.2818, 0.2647, 0.6917], ["Mg", 0.4594, 0.5134, 0.2472], ["Mg", 0.6779, 0.3704, 0.4857], ["Ca", 0.5161, 0.9156, 0.6191], ["Ca", 0.784, 0.0142, 0.7954], ["O", 0.0692, 0.5272, 0.4], ["Ca", 0.853, 0.6039, 0.5702], ["Ca", 0.1997, 0.3971, 0.7201], ["Ca", 0.6455, 0.7292, 0.5452], ["Ca", 0.4759, 0.6535, 0.8004], ["O", 0.9843, 0.8199, 0.2469], ["Ca", 0.7242, 0.6538, 0.3064], ["O", 0.1574, 0.4784, 0.7959], ["O", 0.2757, 0.4803, 0.2692], ["Mg", 0.8663, 0.4196, 0.3648], ["Mg", 0.3667, 0.6367, 0.661], ["O", 0.7877, 0.3785, 0.5562], ["O", 0.2896, 0.452, 0.4454], ["O", 0.6965, 0.9737, 0.7022], ["H", 0.9629, 0.7568, 0.2188], ["H", 0.6714, 0.5121, 0.1975], ["H", 0.2665, 0.837, 0.1863], ["H", 0.7294, 0.2785, 0.1964], ["H", 0.027, 0.9943, 0.8426], ["H", 0.3423, 0.7107, 0.9132], ["H", 0.095, 0.1117, 0.9237], ["H", 0.6863, 0.4218, 0.9114]]}, "structure_after_r2scan": {"lattice_angstrom": [[11.0, 0.0, 0.0], [-5.5, 9.526, 0.0], [0.0, 0.0, 26.218]], "sites_fractional": [["Mo", 0.2845, 0.7966, 0.0599], ["S", 0.952, 0.4624, 0.0001], ["S", 0.9497, 0.4627, 0.1196], ["Mo", 0.4514, 0.1299, 0.0597], ["S", 0.1181, 0.7963, 0.9999], ["S", 0.1151, 0.7954, 0.1182], ["Mo", 0.2836, 0.296, 0.0603], ["S", 0.9498, 0.9624, 0.0006], ["S", 0.951, 0.963, 0.1198], ["Mo", 0.4517, 0.6302, 0.0604], ["S", 0.1177, 0.2974, 0.0011], ["S", 0.1172, 0.2956, 0.1204], ["Mo", 0.6196, 0.9638, 0.0597], ["S", 0.2843, 0.6286, 0.0017], ["S", 0.2848, 0.6296, 0.1199], ["Mo", 0.6171, 0.4632, 0.0595], ["S", 0.285, 0.13, 0.0007], ["S", 0.284, 0.1286, 0.1197], ["Mo", 0.784, 0.7963, 0.0601], ["S", 0.4496, 0.4625, 0.0003], ["S", 0.4506, 0.463, 0.1197], ["Mo", 0.951, 0.1299, 0.0602], ["S", 0.6176, 0.7961, 0.0004], ["S", 0.6186, 0.7973, 0.12], ["Mo", 0.7847, 0.2956, 0.0594], ["S", 0.4517, 0.9628, 0.0002], ["S", 0.4539, 0.9651, 0.1188], ["Mo", 0.9504, 0.629, 0.0591], ["S", 0.6177, 0.2961, 0.0002], ["S", 0.6177, 0.2972, 0.1183], ["Mo", 0.1171, 0.9627, 0.0596], ["S", 0.7838, 0.6298, 0.9999], ["S", 0.7844, 0.6293, 0.1189], ["Mo", 0.1172, 0.4624, 0.0607], ["S", 0.7855, 0.1295, 0.9998], ["S", 0.7853, 0.1297, 0.1196], ["Mg", 0.1556, 0.7051, 0.5298], ["Ca", 0.3577, 0.4764, 0.3486], ["Mg", 0.139, 0.2134, 0.6177], ["Mg", 0.5394, 0.3101, 0.3744], ["Ca", 0.2227, 0.4249, 0.5334], ["Mg", 0.659, 0.8625, 0.2676], ["Ca", 0.5928, 0.7944, 0.3904], ["Mg", 0.5574, 0.2773, 0.2691], ["O", 0.1905, 0.4238, 0.6295], ["O", 0.8133, 0.5709, 0.4802], ["O", 0.9602, 0.0885, 0.6504], ["Mg", 0.8346, 0.1193, 0.6921], ["O", 0.7794, 0.7346, 0.6081], ["O", 0.681, 0.0353, 0.5605], ["O", 0.9263, 0.1399, 0.4383], ["O", 0.4956, 0.0942, 0.6353], ["O", 0.5875, 0.5876, 0.3903], ["O", 0.6212, 0.3737, 0.8777], ["O", 0.947, 0.9399, 0.8125], ["O", 0.431, 0.0787, 0.8535], ["Mg", 0.3869, 0.2566, 0.5208], ["Ca", 0.5303, 0.9222, 0.4966], ["Ca", 0.6641, 0.7333, 0.6822], ["Ca", 0.4544, 0.3484, 0.7433], ["O", 0.9662, 0.6019, 0.6446], ["Ca", 0.4429, 0.4275, 0.6249], ["Mg", 0.1809, 0.912, 0.2622], ["O", 0.5684, 0.9862, 0.4139], ["O", 0.4875, 0.1462, 0.5147], ["Mg", 0.3149, 0.0586, 0.7919], ["Ca", 0.0562, 0.7098, 0.3717], ["O", 0.4118, 0.5365, 0.7149], ["Mg", 0.6057, 0.1686, 0.5744], ["Ca", 0.3274, 0.694, 0.2798], ["O", 0.8638, 0.8899, 0.5095], ["O", 0.2207, 0.8175, 0.3167], ["O", 0.6591, 0.6225, 0.7906], ["O", 0.8994, 0.7785, 0.7101], ["O", 0.289, 0.8344, 0.2153], ["O", 0.5109, 0.8403, 0.81], ["O", 0.3479, 0.123, 0.3804], ["Ca", 0.0462, 0.026, 0.7145], ["O", 0.3766, 0.0951, 0.2647], ["O", 0.4923, 0.3405, 0.4459], ["Mg", 0.3881, 0.8865, 0.8476], ["O", 0.0655, 0.4986, 0.5205], ["O", 0.6042, 0.4488, 0.2275], ["O", 0.4275, 0.1164, 0.7311], ["O", 0.4661, 0.4633, 0.535], ["O", 0.9132, 0.5967, 0.7938], ["Ca", 0.4594, 0.9193, 0.7357], ["Ca", 0.4352, 0.9887, 0.3439], ["O", 0.3213, 0.7602, 0.6807], ["Mg", 0.7328, 0.1362, 0.2863], ["O", 0.7842, 0.8474, 0.319], ["Ca", 0.0559, 0.2364, 0.2819], ["O", 0.6685, 0.3358, 0.7733], ["Ca", 0.0852, 0.226, 0.8269], ["Mg", 0.0157, 0.0787, 0.4909], ["Ca", 0.2666, 0.63, 0.4333], ["O", 0.5351, 0.6653, 0.2602], ["Ca", 0.8884, 0.3337, 0.7745], ["O", 0.6445, 0.2393, 0.3315], ["Mg", 0.4668, 0.0082, 0.2282], ["O", 0.1314, 0.1424, 0.8999], ["O", 0.0993, 0.0405, 0.288], ["O", 0.1575, 0.9406, 0.655], ["Ca", 0.843, 0.9754, 0.5831], ["O", 0.8361, 0.0471, 0.2455], ["O", 0.2069, 0.1099, 0.4816], ["O", 0.4958, 0.7072, 0.4733], ["O", 0.1694, 0.2422, 0.3603], ["Mg", 0.7735, 0.6292, 0.4129], ["Mg", 0.6117, 0.2312, 0.6924], ["Mg", 0.2851, 0.1678, 0.3157], ["O", 0.962, 0.1703, 0.7525], ["Mg", 0.6237, 0.2102, 0.835], ["O", 0.034, 0.2026, 0.5496], ["O", 0.5483, 0.9469, 0.2812], ["O", 0.8205, 0.2924, 0.6875], ["O", 0.8857, 0.2251, 0.3407], ["O", 0.5032, 0.6856, 0.6162], ["Mg", 0.4764, 0.5146, 0.4572], ["Mg", 0.9202, 0.928, 0.2586], ["Ca", 0.1175, 0.6356, 0.8247], ["O", 0.0393, 0.7812, 0.5554], ["Mg", 0.0602, 0.3142, 0.3994], ["Mg", 0.965, 0.7921, 0.4858], ["O", 0.1509, 0.7546, 0.4563], ["O", 0.2921, 0.2281, 0.8089], ["O", 0.4636, 0.3658, 0.3107], ["O", 0.2574, 0.7366, 0.8914], ["Mg", 0.8674, 0.7501, 0.7825], ["Mg", 0.7157, 0.4934, 0.8177], ["O", 0.7763, 0.1736, 0.833], ["O", 0.5943, 0.3992, 0.6718], ["Ca", 0.2533, 0.981, 0.5727], ["Mg", 0.337, 0.1202, 0.664], ["Mg", 0.7586, 0.1398, 0.4045], ["Ca", 0.1359, 0.7647, 0.7051], ["Ca", 0.3185, 0.0013, 0.4524], ["Mg", 0.9523, 0.5058, 0.4605], ["O", 0.2455, 0.8513, 0.7876], ["O", 0.3785, 0.6849, 0.3609], ["Ca", 0.9699, 0.9979, 0.3695], ["Ca", 0.9671, 0.4104, 0.6169], ["O", 0.6524, 0.1925, 0.225], ["Ca", 0.364, 0.2199, 0.8867], ["O", 0.9454, 0.8169, 0.4119], ["O", 0.7852, 0.31, 0.4405], ["Ca", 0.8043, 0.5239, 0.706], ["O", 0.3058, 0.2056, 0.5912], ["Ca", 0.8669, 0.2354, 0.5121], ["Mg", 0.2795, 0.238, 0.422], ["Mg", 0.9713, 0.7901, 0.631], ["O", 0.8192, 0.5443, 0.3559], ["O", 0.3436, 0.8429, 0.5483], ["O", 0.2528, 0.231, 0.6908], ["Mg", 0.4336, 0.4692, 0.2449], ["Mg", 0.6538, 0.3379, 0.4837], ["Ca", 0.4825, 0.8844, 0.6174], ["Ca", 0.7475, 0.9796, 0.798], ["O", 0.0439, 0.4893, 0.3967], ["Ca", 0.8232, 0.5692, 0.5686], ["Ca", 0.1713, 0.3638, 0.7187], ["Ca", 0.6172, 0.6976, 0.544], ["Ca", 0.4486, 0.6208, 0.7939], ["O", 0.9774, 0.7983, 0.233], ["Ca", 0.6903, 0.6097, 0.3065], ["O", 0.1406, 0.4544, 0.7964], ["O", 0.2503, 0.4395, 0.2663], ["Mg", 0.8438, 0.3828, 0.3618], ["Mg", 0.3389, 0.606, 0.6589], ["O", 0.7676, 0.3459, 0.556], ["O", 0.264, 0.4143, 0.4425], ["O", 0.6696, 0.9404, 0.7093], ["H", 0.9426, 0.7181, 0.2111], ["H", 0.6575, 0.4786, 0.1966], ["H", 0.2463, 0.7847, 0.1845], ["H", 0.7138, 0.236, 0.1966], ["H", 0.9963, 0.9545, 0.8445], ["H", 0.2806, 0.7031, 0.9214], ["H", 0.0697, 0.1035, 0.9286], ["H", 0.6646, 0.3987, 0.9108]]}, "definitions": "The barrier for holes is the channel's valence edge less the insulator's, and that for electrons is the insulator's conduction edge less the channel's. By our own rule, the glass's valence edge passes over one filled level for every 20 anions, which in oxides usually puts it 0.2 to 0.7 eV under the highest, and with nitrogen can put it further. Its conduction edge passes over up to as many empty levels that are spread over fewer than ten atoms.", "run_times": ["r²SCAN and HSE06 on the channel in our DFT code, 2 runs (3 to 12 atoms): 8 to 30 s each on 16 vCPUs (AMD EPYC, Intel Xeon).", "melt, quench and vibrations of the glass with PET-MAD, 6 runs (120 atoms): 2,224 to 3,639 s each on 4 vCPUs (AMD EPYC).", "r²SCAN relaxation of the glass in our DFT code, 6 runs (120 atoms): 100 to 439 s each on 16 vCPUs (AMD EPYC, Intel Xeon).", "levels of the glass in our DFT code, once with HSE06 and twice with dielectric-dependent PBE0, 6 runs (120 atoms): 294 to 620 s each on 16 vCPUs (AMD EPYC).", "melt and quench of the film with PET-MAD, 16 runs (144 atoms): 1,894 to 3,994 s each on 4 vCPUs (AMD EPYC).", "relaxation of the sheet on the film with PET-MAD and D3, 16 runs (180 atoms): 524 to 746 s each on 4 vCPUs (AMD EPYC).", "r²SCAN+rVV10 relaxation of the stack in our DFT code, 16 runs (180 atoms): 77 to 166 s each on 16 vCPUs (AMD EPYC)."]}